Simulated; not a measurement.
{"formula": "Ti6In2O", "space_group": "C2/m", "property": "relaxed structure and formation energy", "method": {"name": "r²SCAN", "program": "dft", "known_error": "On alloys and other crystals with few anions or none in our tests, it missed measured formation enthalpies by 0.05 eV per atom and volumes by 1.5% on average. Its competing phases and elements may have used one too. Put on one zero, their energies agreed within 0.13 meV per atom in nine of ten, but about one magnetic run in fifty ended in another state."}, "notes": ["A learned potential took the relaxation's first steps, and DFT finished it. No distortion of lower symmetry was looked for, except any that an order of spins or orbitals brings, so the crystal may be unstable against one.", "The hull is built from a list of measured and predicted phases of these elements, in the same method. Most of those were relaxed by a learned potential and then loosely by DFT, which in a few left the potential's cell as it was.", "In our tests the cohesive energies of 22 transition metals missed by 0.4 eV per atom on average, and a compound carries its elements' errors in proportion.", "The states at the Fermi level are averaged over about 0.1 eV.", "A label such as Ti1 counts that element's sites, in the structure's order.", "The formation energy is relative to ω-Ti (lower in r²SCAN than its usual form), tetragonal In and O₂ molecules.", "Our list of phases has no other structure of this formula, so none was compared.", "r²SCAN can give a metal moments that are too large, or that the real one lacks, and can choose the wrong order."], "structure": {"cell": {"a": 10.444, "b": 5.845, "c": 4.804, "beta": 90.88}, "sites": [["Ti", "4i", 0.1685, 0, 0.2482], ["Ti", "8j", 0.0764, 0.2495, 0.7352], ["In", "4i", 0.3293, 0, 0.756], ["O", "2a", 0, 0, 0]], "relaxed_in": "r²SCAN", "before_relaxation": {"source": "a calculated one from the Open Quantum Materials Database", "space_group": "C2/m", "cell": {"a": 10.317, "b": 5.887, "c": 4.791, "beta": 90.72}, "sites": [["Ti", "4i", 0.1685, 0, 0.2558], ["Ti", "8j", 0.0801, 0.2457, 0.7323], ["In", "4i", 0.3331, 0, 0.7599], ["O", "2a", 0, 0, 0]]}}, "values": {"formation_energy_eV_per_atom": -0.842, "energy_above_hull_meV_per_atom": 0, "cohesive_energy_eV_per_atom": 4.81, "band_gap_eV": 0.0, "states_at_fermi_level_per_eV_per_atom": 0.47, "unenhanced_sommerfeld_coefficient_mJ_per_K2_per_mol_of_atoms": 1.12, "density_g_per_cm3": 6.03, "volume_Å3_per_atom": 16.29, "magnetic_order": "antiferromagnetic", "kind_of_order_is_decided_in_this_method": true, "net_moment_μB_per_formula_unit": 0.0, "dimensions_of_bonding": 3, "is_polar": false, "nearest_neighbours_Å": {"Ti–O": 2.1, "Ti–In": 2.92}, "neighbours": {"Ti1": "1 O at 2.11 Å, 4 In (3 at 2.92 and 1 at 2.94 Å) and 8 Ti at 2.93 to 3.04 Å", "Ti2": "1 O at 2.10 Å, 8 Ti at 2.75 to 3.04 Å and 4 In at 2.96 to 3.02 Å", "In": "12 Ti at 2.92 to 3.02 Å [anticuboctahedron]", "O": "6 Ti (4 at 2.10 and 2 at 2.11 Å) [OTi₆ octahedron]"}, "lowest_mixture_of_other_formulas": [{"formula": "Ti3O", "space_group": "Cmmm", "share_of_atoms": 0.444, "formation_energy_eV_per_atom": -1.531, "structure_is_from": "our own calculations"}, {"formula": "TiIn", "space_group": "P4/mmm", "share_of_atoms": 0.333, "formation_energy_eV_per_atom": -0.263, "structure_is_from": "the Materials Project"}, {"formula": "Ti3In", "space_group": "Pm-3m", "share_of_atoms": 0.222, "formation_energy_eV_per_atom": -0.194, "structure_is_from": "the Materials Project"}], "energy_above_that_mixture_meV_per_atom": -31}, "notes_on_the_results": {"notes": ["The Ti₃O in the mixture lies 6 meV per atom below a measured form, which is in space group P-31c (COD 1529954).", "The relaxed crystal is itself among the listed phases, one from OQMD."]}, "run_times": {"relaxation_and_ground_state": ["The learned potential PET-MAD, first guess at the structure, which DFT may not use (9 atoms): 10 s on 4 vCPUs (Intel Xeon).", "r²SCAN single point, 14 runs: from 5 s (9 atoms, 240 k-points, light settings) to 79 s (18 atoms, 120 k-points, spin-polarised, light settings) on 4 vCPUs, summing to 11 min.", "r²SCAN single point, 2 runs (spin-polarised, light settings): 5 s (9 atoms, 240 k-points) and 25 s (18 atoms, 120 k-points) on 16 vCPUs (AMD EPYC).", "r²SCAN relaxation (9 atoms, 256 k-points, spin-polarised, 7 steps): 74 s on 4 vCPUs (AMD EPYC 9R45).", "r²SCAN relaxation, 2 runs (9 atoms, spin-polarised): 40 s (640 k-points, 3 steps) and 48 s (256 k-points, 7 steps) on 16 vCPUs (Intel Xeon).", "r²SCAN single point (18 atoms, 120 k-points, spin-polarised, light settings): 3.2 min on 4 vCPUs (AMD EPYC 9R45).", "r²SCAN single point with band energies (9 atoms, 600 k-points, bands at 424 k-points, spin-polarised): 5 s on one H100 GPU.", "Together these used 94 vCPU-minutes and 5 s of an H100."]}}